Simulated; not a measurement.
{"fragment": "CH3N(CH2)CH3", "formula": "C3H8N", "face": "RuAl(100)", "about": "Part of a network of reactions for the thermal atomic layer deposition of RuAl on itself. The slab was cut from the crystal at rev-vdW-DF2's lattice (a = 2.993 Å), and is 8.8 Å thick, with its lowest 57% of atoms held and Al outermost. In rev-vdW-DF2 it had the lowest surface energy of 8 endings of 5 low-index faces that aren't polar, each in its smallest cell, at chemical potentials midway between those of the film's equilibria with its two neighbouring solids. In rev-vdW-DF2's tests of this slab with Cl, CO and an adatom, a finer k-mesh than the energies' moved an energy of adsorption by up to 0.02 eV (0.9%), a wider cell (where the site was the same) by 0.02 eV (0.9%), and more held layers by 0.02 eV (1.2%), where the percentages are of those energies' mean size.", "method": "Plane-wave PAW DFT. rev-vdW-DF2 made the structures and vibrations, from starts that learned potentials proposed, and r²SCAN+rVV10, optB88-vdW and RPBE are single points on those structures. optB88-vdW is close kin to rev-vdW-DF2, so their agreement shows little, and RPBE has no dispersion, so it binds large fragments too weakly. A star marks what is adsorbed. Each fragment is alone in its cell on a clean face, where a film that grows is crowded and rough. Energies are electronic, with no zero-point energy unless they say so. The slab is Al48Ru36, with its lowest 48 atoms held, in a cell of 1.07 nm² by 27.5 Å, with a dipole correction. Its k-mesh is 2×2 shifted for structures and 3×3 for energies, which are extrapolated from a Gaussian smearing of 0.2 eV. Each energy had a search for lower electronic states. rev-vdW-DF2's also tested for a magnet, and the other methods have spin only where it found one. Free molecules and solids were relaxed in rev-vdW-DF2 too, in cells and meshes of their own, and each method has one cutoff for them and the slab. Atoms count as bonded within 1.22 times the sum of their covalent radii plus 0.1 Å, and hollows of different stacking aren't told apart. Wavenumbers are with the slab held still, so by the reduced mass the stretch of a bond to one of its atoms is too low, by up to about half where that atom is much the lighter.", "search": "The learned potential PET-MAD relaxed 112 starts, which were made by docking it at random sites. It then tried 64 changes to the lowest. Another learned potential relaxed 144 more starts. DFT relaxed 2 of the proposed structures.", "known_errors": ["Against 9 binding energies of H, O and small molecules on Ru, Rh and Ir, derived from measurements, the mean absolute error was 0.33 eV (29% of the mean size) in rev-vdW-DF2, 0.49 (43%) in r²SCAN+rVV10, 0.33 (29%) in optB88-vdW and 0.29 (25%) in RPBE. In rev-vdW-DF2, all of them were too strong. RPBE's error is mostly that of NH₃ and two alkanes, which it binds too weakly or not at all. In rev-vdW-DF2, 7 differences between them of over 0.2 eV (0.61 on average) were 25% off, and 100% had the right sign. So rev-vdW-DF2 missed our pass mark (0.2 eV and 25%, with differences under 50% off and 85% right in sign). Trends between faces are barely tested. No measured case had a halogen, a precursor or a large ligand, or was on Mo or a compound.", "A random 75 early fragments were searched again, about three times as hard and from another seed. In rev-vdW-DF2 that found a state over 0.1 eV lower (3% of a mean formation energy) in 6 of them, by at most 0.8 eV. The larger ones among them had had about 50 to 65 starts on PET-MAD, where later ones have 112."], "formation_energy_eV": {"reaction": "3 CH4(g) + NH3(g) → CH3N(CH2)CH3* + 3.5 H2(g)", "rev-vdW-DF2": 1.77, "r²SCAN+rVV10": 2.16, "optB88-vdW": 1.66, "RPBE": 3.12, "range": "1.46 eV, 67% of their mean size (0.50 eV without RPBE)", "signs": "agree"}, "in_rev-vdW-DF2": {"bonded": "C to 1 Al; N to 1 Al", "bonds_to_the_slab_Å": {"C1–Al(s)": [2.06], "N4–Al(s)": [2.14]}, "own_bonds_Å": {"C1–N4": 1.54, "N4–C5": 1.48, "N4–C9": 1.48}, "bader_charge_e": -0.89, "bader_charges_e": {"C1": -0.35, "N4": -1.1, "C5": 0.3, "C9": 0.3}, "work_function_eV": {"clean": 3.36, "with_it": 2.93}, "largest_move_of_a_slab_atom_Å": 0.24, "structure_Å": "C1 0.00 0.00 2.18; H2 -0.55 0.77 2.75; H3 0.92 -0.20 2.74; N4 -0.85 -1.28 2.20; C5 -2.11 -1.04 2.93; H6 -2.75 -1.94 2.89; H7 -2.65 -0.21 2.46; H8 -1.91 -0.78 3.98; C9 -0.12 -2.36 2.92; H10 -0.70 -3.29 2.87; H11 0.86 -2.52 2.44; H12 0.05 -2.07 3.97; Al(s) 0.38 0.58 0.23; Al(s) -1.21 -1.81 0.16"}, "run_times": ["a search for a fragment's poses with the learned potential PET-MAD (96 atoms): 518 s on 16 vCPUs (AMD EPYC).", "relaxations with a learned potential, and not DFT (96 atoms): 7 s on one shared H100.", "rev-vdW-DF2 relaxation of a slab, 3 runs (84 to 96 atoms): 28 to 368 s each on 16 vCPUs (AMD EPYC).", "rev-vdW-DF2 single point on a slab, with a search for lower electronic states, 3 runs (84 to 96 atoms): 16 to 350 s each on 16 vCPUs (AMD EPYC).", "r²SCAN+rVV10 single point on a slab, with a search for lower electronic states, 2 runs (84 to 96 atoms): 105 to 194 s each on 16 vCPUs (AMD EPYC).", "optB88-vdW single point on a slab, with a search for lower electronic states, 2 runs (84 to 96 atoms): 30 to 60 s each on 16 vCPUs (AMD EPYC).", "RPBE single point on a slab, with a search for lower electronic states, 2 runs (84 to 96 atoms): 25 to 57 s each on 16 vCPUs (AMD EPYC).", "rev-vdW-DF2 force constants of an adsorbate by finite differences in the DFT code, 2 runs (96 atoms): 676 to 801 s each on 16 vCPUs (AMD EPYC)."]}